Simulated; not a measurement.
{"formula": "MgNiRuIn", "space_group": "F-43m", "property": "optical response and colour of a metal", "method": {"name": "r²SCAN", "program": "dft", "known_error": "In our tests on 21 metals, its reflectance near 633 nm missed the measured one by 4 percentage points in the median, but by 19 to 28 in copper, TiN and AuAl₂, and in an earlier test by 38 in VN."}, "notes": ["The spectrum is that of independent particles, without local fields or spin–orbit coupling. The free electrons' damping isn't calculated, but taken as 0.1 eV. The transitions between bands are smeared by 0.1 eV, and their lifetimes, which would smooth peaks and dips, are left out.", "A reflectance is a flat surface's at normal incidence, and the colour is that of its mirror reflection in daylight. They and ε are means over polarisations. The film is free-standing and has that mean ε, and the sunlight is AM1.5G. The sphere is far smaller than the wavelength, and a value for a range is a mean over photon energy.", "The lowest plasmon is taken as the first energy at which ε₁ rises through zero with an ε₂ under 2, or under 5 if that zero is sharp. The strongest peak of energy loss can lie far higher. Over 8 eV ε₁ often grazes zero, so the plasmon can be many eV wide, and another zero could have counted. Its energy hasn't been tested against measurement."], "structure": {"cell": {"a": 6.218}, "sites": [["Mg", "4a", 0, 0, 0], ["Ni", "4c", 0.25, 0.25, 0.25], ["Ru", "4d", 0.75, 0.75, 0.75], ["In", "4b", 0.5, 0.5, 0.5]], "relaxed_in": "r²SCAN", "starting_structure": "a calculated one from the Open Quantum Materials Database"}, "values": {"unscreened_plasma_energy_of_free_electrons_eV": 4.93, "lowest_plasmon_eV": 14.17, "interband_onset_eV": null, "reflectance_percent": {"450 nm": 48, "550 nm": 53, "633 nm": 57, "650 nm": 57}, "permittivity_at_633_nm": {"ε1": -4.5, "ε2": 16}, "interband_ε2": {"0.5 eV": 23, "0.75 eV": 26, "1 eV": 30, "1.25 eV": 25, "1.5 eV": 19, "2 eV": 15, "3 eV": 8.5, "5 eV": 6.7}, "plasmonic_quality_−ε1/ε2_at_633_nm": 0.28, "colour_CIELAB": {"L*": 78, "a*": 1, "b*": 4, "C*": 5}, "sunlight_absorbed_by_an_opaque_piece_percent": 42, "daylight_through_a_10_nm_film_percent": 30, "absorption_of_a_small_sphere_in_water_um2_per_um3": {"400 to 700 nm": 22, "700 to 1350 nm": 6.2}, "mean_interband_ε2_from_800_to_2500_nm": 25}, "ground_state": {"method": "r²SCAN", "program": "dft", "energy_above_hull_meV_per_atom": 79, "magnetic_order": "none"}, "notes_on_the_results": {"notes": ["The mean ε₁ first rises through zero at 3.33 eV, but with an ε₂ of 6.8 that is too damped to count as a plasmon. The lowest zero that is sharp, or has little loss, is the plasmon at 14.17 eV.", "Up to 8 eV, the mean ε₂ of the transitions between bands has local peaks of 30 at 1.0 eV, 10 at 4.6 eV and 8.1 at 7.2 eV. It is already over 1 at 0.3 eV, the lowest energy that is looked at, so no onset is given. A clear window, in which it stays under 1 just above the plasmon, is looked for only where the plasmon lies under 5 eV.", "Between 0.5 and 5 eV, a small sphere of it in water absorbs with its most prominent peak at 3.84 eV, where its cross-section for each volume is 43 μm² per μm³ and ε is 0.90 + 6.6i. By 5 eV that cross-section has risen further, to 69. The sphere's plasmon needs ε₁ near −3.5 and a small ε₂."]}, "run_times": {"this_property": ["r²SCAN single point with independent-particle optics (4 atoms, 1,024 k-points, 59 bands, k·p interpolation between the k-points): 28 s on 4 vCPUs (AMD EPYC)."]}}